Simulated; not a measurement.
{"property": "segregation of a dopant, solute or vacancy to a planar fault", "host": "Os", "host_structure": "hcp", "fault": "I2 stacking fault on (0 0 0 1)", "guest": "Si on a site of Os", "series": ["Guests on sites of Os at the I2 stacking fault on (0 0 0 1) in hcp Os"], "definition": "A segregation energy is that of the cell with the guest at a site, less that with it at the reference, 11.9 Å from the fault's middle. A negative one means that the fault binds the guest.", "method": "r²SCAN, with plane waves and PAW, in a fixed periodic cell of 144 sites, in which the faults lie 26 Å apart and the guest 9.5 Å from its images. The learned potential PET-MAD, which knows no charge, relaxed 15 starts, with the guest or its neighbours pushed off each site. r²SCAN relaxed every atom, from each ideal site, keeping each start's symmetry. The plane waves faded out smoothly about a cutoff of 540 eV, with Gaussian smearing of 0.2 eV, and energies are taken to zero width. It was relaxed on 4×4×1 k-points, and its energy is on 7×7×2. The DFT code's search for lower electronic states ran on each final structure, on the coarser mesh, and included magnetic ones. PBEsol and RPBE repeated the main sites as single points on r²SCAN's structures, at 330 and 330 eV. The structures were scaled by 0.997 for PBEsol and 1.010 for RPBE, which brings the pure host to that functional's own volume. There is no spin–orbit coupling, and no vibration or temperature. Neighbours are listed out to 3.26 Å, or to 1.22 times the nearest one's distance if that is more.", "known_errors": "No segregation energy has been checked directly. The changes that they imply in an intrinsic fault's energy missed their check against four measured alloys of Cu and Ag, with 5 to 10% of solute: all fell, as measured, but the median error was 75% (8 mJ/m²), and the three of Cu fell too far. Wider or longer cells, or denser k-meshes, moved the energies of ten substitutional solutes in nonmagnetic elemental metals by 0.005 eV (5%) on average, and at most by 0.02. Larger cells weren't tried in compounds. A search with three times the starts and no symmetry changed one of 13 cases drawn at random, none of them an interstitial, by over 0.01 eV. That was Ni in TiN, by 0.06, which can leave its site in several directions. A metal's expansion is an estimate, corrected by the finer mesh's stress and a guessed stiffness, and can differ by 0.05 Å from its relaxed structure's.", "doubts": ["Some of these results are doubtful; see the notes after them."], "segregation_energy_on_the_site_nearest_the_fault's_middle_eV": {"r2SCAN": -0.442, "PBEsol": -0.427, "RPBE": -0.418}, "agreement": "The methods agree on the sign. They span 0.024, or 6% of their mean size.", "sites": [{"height_ang": -1.13, "segregation_energy_eV": {"r2SCAN": -0.442, "PBEsol": -0.427, "RPBE": -0.418}, "r2SCAN": {"without_the_guest": {"stacking": "cubic", "neighbours_ang": "3 Os at 2.678, 6 Os at 2.738, 3 Os at 2.753", "bader_charge_e": -0.02}, "neighbours_ang": "3 Os at 2.705, 3 Os at 2.733, 4 Os at 2.787, 2 Os at 2.791", "move_off_the_site_ang": 0.05, "bader_charge_e": 0.5, "segregation_on_the_coarser_mesh_eV": -0.439}}, {"height_ang": -3.29, "segregation_energy_eV": {"r2SCAN": -0.152, "PBEsol": -0.143, "RPBE": -0.142}, "r2SCAN": {"without_the_guest": {"stacking": "hexagonal", "neighbours_ang": "3 Os at 2.661, 3 Os at 2.678, 6 Os at 2.738", "bader_charge_e": 0.02}, "neighbours_ang": "3 Os at 2.692, 3 Os at 2.705, 6 Os at 2.737", "move_off_the_site_ang": 0.05, "bader_charge_e": 0.59, "segregation_on_the_coarser_mesh_eV": -0.155}}, {"height_ang": -5.43, "segregation_energy_eV": {"r2SCAN": 0.064}, "r2SCAN": {"without_the_guest": {"stacking": "hexagonal", "neighbours_ang": "3 Os at 2.661, 3 Os at 2.684, 6 Os at 2.738", "bader_charge_e": 0.0}, "neighbours_ang": "3 Os at 2.670, 3 Os at 2.677, 2 Os at 2.741, 4 Os at 2.747", "move_off_the_site_ang": 0.01, "bader_charge_e": 0.63, "segregation_on_the_coarser_mesh_eV": 0.056}}, {"height_ang": -9.76, "segregation_energy_eV": {"r2SCAN": -0.049}, "r2SCAN": {"without_the_guest": {"stacking": "hexagonal", "neighbours_ang": "6 Os at 2.675, 6 Os at 2.738", "bader_charge_e": 0.0}, "neighbours_ang": "3 Os at 2.679, 3 Os at 2.683, 6 Os at 2.745", "move_off_the_site_ang": 0.01, "bader_charge_e": 0.61, "segregation_on_the_coarser_mesh_eV": -0.031}}, {"height_ang": -11.91, "role": "the reference", "stands_at_eV": 0.0, "r2SCAN": {"without_the_guest": {"stacking": "hexagonal", "neighbours_ang": "3 Os at 2.673, 3 Os at 2.678, 6 Os at 2.738", "bader_charge_e": 0.0}, "neighbours_ang": "3 Os at 2.669, 3 Os at 2.689, 6 Os at 2.746", "move_off_the_site_ang": 0.01, "bader_charge_e": 0.61}}], "change_in_the_fault's_energy_for_each_percent_of_those_sites_mJ_per_m2": {"about": "It's an estimate for dilute guests spread at random, with no segregation. One part sums the energies on the 6 atomic planes of Os nearest the fault, and is uncertain by about 7.3, from the reference alone. The other is from the fault's own stress, as each per cent changes the lattice by −0.026%, taken as alike along all axes.", "r2SCAN": -27.5, "its_parts": {"from_the_sites": -26.2, "from_the_lattice": -1.3}}, "relaxation_volume_at_the_reference_from_the_cell's_pressure_r2SCAN_ang3": -1.1, "clean_fault_r2SCAN": {"energy_mJ_per_m2": 810, "expansion_along_the_normal_ang": 0.08, "volume_for_each_site_ang3": 14.06}, "perfect_crystal_r2SCAN": {"space_group": "P6_3/mmc (194)", "unstrained_cell_to_which_the_indices_refer": {"a_ang": 2.738, "b_ang": 2.738, "c_ang": 4.318, "alpha": 90.0, "beta": 90.0, "gamma": 120.0}, "bulk_modulus_at_fixed_shape_and_sites_GPa": 427}, "structures_r2SCAN": {"about": "The atoms are those nearest the guest, in Å from it, with z along the fault's normal.", "cell_ang": [[8.214, -4.743, 0.0], [0.0, 9.485, 0.0], [-1.369, -0.79, 25.987]], "at_a_height_of_-1.13_ang": ["Si 0.000 0.000 0.000", "Os -1.355 -0.782 -2.204", "Os 0.003 1.571 -2.203", "Os 1.362 -0.783 -2.203", "Os 0.004 -1.610 2.207", "Os -1.392 0.808 2.207", "Os 1.401 0.809 2.206", "Os 1.379 2.421 -0.039", "Os 2.786 -0.016 -0.039", "Os 1.406 -2.407 -0.041", "Os -1.381 2.421 -0.041", "Os -1.409 -2.409 -0.040", "Os -2.791 -0.016 -0.040", "Os -2.722 -1.572 2.195", "Os 2.731 -1.573 2.192", "Os 0.003 3.151 2.192", "Os 0.003 -3.147 -2.200", "Os -2.724 1.576 -2.200", "Os 2.731 1.577 -2.202", "Os 0.002 0.001 -4.343", "Os -1.365 -0.788 4.363", "Os 0.000 1.577 4.362", "Os 1.366 -0.788 4.362", "Os -1.340 -3.933 2.205", "Os -4.076 0.806 2.205", "Os 1.352 -3.937 2.204", "Os -2.733 3.139 2.204", "Os -1.366 3.955 -2.217", "Os 2.742 -3.160 -2.217", "Os -0.001 4.737 -0.053"], "at_the_reference": ["Si 0.000 0.000 0.000", "Os 1.364 0.788 2.153", "Os 0.000 -1.576 2.154", "Os -1.365 0.788 2.154", "Os 0.001 -1.571 -2.181", "Os -1.360 0.787 -2.181", "Os 1.364 0.788 -2.181", "Os -1.384 -2.370 -0.012", "Os -2.745 -0.014 -0.012", "Os 1.362 2.386 -0.012", "Os 2.747 -0.014 -0.012", "Os 1.387 -2.371 -0.012", "Os -1.360 2.387 -0.012", "Os -2.736 -1.580 2.141", "Os 2.736 -1.580 2.141", "Os 0.000 3.159 2.141", "Os -2.734 -1.578 -2.170", "Os 2.736 -1.579 -2.170", "Os 0.001 3.159 -2.170", "Os 0.000 0.000 4.282", "Os 0.003 0.001 -4.309", "Os -1.367 -3.952 2.146", "Os 1.367 -3.952 2.146", "Os -4.105 0.792 2.146", "Os -2.738 3.160 2.146", "Os 1.370 -3.952 -2.174", "Os -2.738 3.163 -2.174", "Os 2.740 3.162 -2.175", "Os 4.109 0.792 -2.175", "Os 0.001 -4.739 -0.012"]}, "notes_on_the_results": {"doubts": ["The two farthest sites differ by 0.049 eV, or 11% of the largest energy near the fault, so the reference is that uncertain."]}, "run_times": ["r²SCAN relaxation of the perfect crystal, in the DFT code (2 atoms): 24 s on 8 vCPUs (AMD EPYC).", "r²SCAN relaxation of a fault, with single points of it and of the perfect crystal, in the DFT code (12 atoms): 602 s on 16 vCPUs (AMD EPYC 9755).", "a search of a guest's sites and forms on the learned potential PET-MAD (144 atoms): 53 s on 16 vCPUs (Intel Xeon).", "r²SCAN runs of the wide cell without a guest, in the DFT code, 2 runs (144 atoms): 257 to 1,464 s each on 16 vCPUs (AMD EPYC 9755, Intel Xeon 6975P-C).", "r²SCAN relaxation and single point of a guest at one site, in the DFT code, 5 runs (144 atoms): 3,878 to 10,167 s each on 16 vCPUs (AMD EPYC, Intel Xeon).", "PBEsol search for the perfect crystal's volume, in the DFT code (2 atoms): 12 s on 8 vCPUs (AMD EPYC).", "PBEsol single points on r²SCAN's structures, in the DFT code, 3 runs (144 atoms): 1,064 to 2,119 s each on 16 vCPUs (Intel Xeon, Intel Xeon 6975P-C, Intel Xeon Platinum 8488C).", "RPBE search for the perfect crystal's volume, in the DFT code (2 atoms): 15 s on 8 vCPUs (AMD EPYC).", "RPBE single points on r²SCAN's structures, in the DFT code, 3 runs (144 atoms): 1,147 to 1,291 s each on 16 vCPUs (AMD EPYC 9755, Intel Xeon 6975P-C)."]}